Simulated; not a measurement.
{"defect": "Mg in place of Hf", "place": "3.2 Å from the electrode's outer plane at interface 1, in the monoclinic HfO₂", "stack": "monoclinic HfO₂(010) between TiN(001) electrodes with 3.7 more O per nm²", "series": ["Mg in place of the oxide's cation, in a stack of monoclinic HfO₂(010) between TiN(001) electrodes with 3.7 more O per nm², by its depth", "Impurities in place of the oxide's cation at interface 1, in a stack of monoclinic HfO₂(010) between TiN(001) electrodes with 3.7 more O per nm², by the element", "Mg in place of the oxide's cation at the interface, for monoclinic HfO₂ between electrodes, by the electrode"], "model": "The clean cell has 296 atoms and an area of 107 Å², with sides of 10.6 and 10.7 Å. It repeats the electrode and the oxide with no vacuum, so it's a shorted capacitor with two interfaces, whose outer planes of metal are 21.8 Å apart. The electrode is 5 atomic planes of rock-salt TiN(001). It's strained by +2.5% and −3.0% in the plane, to fit the oxide, which has r²SCAN's lattice. The oxide has 4 O atoms beyond its formula for each interface. From interface 1 to 2, its planes of 8 cations have 12, 16, 16, 16, 16, 16, 16 and 12 O atoms before, between and after them. The learned potential PET-MAD annealed its faces from 2200 K, with springs that kept the electrode whole and the layers from mixing. r²SCAN took the lowest of 3 such stacks, tried 14 local disturbances on it (none of the last round lowered it by over 0.06 eV), and relaxed its atoms and period. It is one model, and a real interface has many structures. ", "method": "Plane-wave PAW DFT, with waves that fade out about a cutoff of 510 eV and end at 561, a shifted 2×2×1 k-mesh and 0.2 eV of Gaussian smearing, extrapolated to none. The meta-GGA r²SCAN relaxed all the atoms. The screened hybrid HSE06, the meta-GGA LAK and the GGA PBEsol are single points on its structures. Each functional's last run had a search for lower electronic states, and a free spin unless a note says otherwise. A hybrid gives the oxide the widest gap of these, and is the least suited to the metal. The learned potential PET-MAD relaxed 13 starts at this site. r²SCAN relaxed 3 of the resulting forms. Before r²SCAN's lowest form was chosen, another learned potential relaxed 64 distortions of the best so far, which gave no new form to try. The lattice is the clean stack's. Every formation energy includes r²SCAN's step to a 4×4×1 mesh, which is −0.05 eV. The oxide's band edges are its bulk's in the same functional, lined up by the potential at its inner atoms. The cell is neutral, so any charge on the defect comes from the electrodes, whose Fermi level sets it. Every value is for this cell's 9.4 × 10¹³ defects per cm², with no correction to a lone defect. Inside the oxide that density favours smaller charges, lowers a positive defect's levels and raises a negative one's. No value has vibrations or temperature.", "known_errors": "Against 10 measured barriers for electrons, in stacks with stoichiometric interfaces, HSE06 was 1.34 eV off on average (42% of their size), mostly too low. That failed our check, as it did no better between like cases than predicting no change. Against 8 measured barriers for electrons, in stacks with oxidised interfaces, HSE06 was 0.80 eV off on average (25% of their size), mostly too low. That failed our check, as it did no better between like cases than predicting no change. A defect's shift of the barrier had the measured sign in 9 of 9 cases in HSE06, as a median over sites, though 7 of those medians were under 0.1 eV. No formation energy or size of a shift was checked. Where this model's barriers differ from a real gate's, a defect inside the oxide can take another charge there, and its energy differs by about its charge times that. In r²SCAN, doubling the cell's area (at one k-point) lowered the formation energies of charged defects inside the oxide by 0.07 to 0.21 eV in HfO₂ (four cases, averaging 3.5% of their mean size) and by 0.4 to 0.5 eV in SiO₂ (three, 23%). It moved two in amorphous Al₂O₃ by −0.1 and +0.7 eV, the second of which had rebuilt the small cell's glass, and two at an interface by up to 0.06 eV. A harder search, from other random starts, agreed within 0.02 eV in 22 of 23 sampled cases, and lowered one O vacancy in a glass by 1.4 eV (23%). Both used only PET-MAD. Further starts from another learned potential lowered 5 of 50 cases by over 0.1 eV, by a median of 0.4 eV (19%) and up to 4.8, and the method says whether this case had those. No search annealed, so a lower form can still be missed, above all in a glass.", "conventions": "A formation energy exchanges atoms with hcp Mg and hcp Hf. A solid element has its r²SCAN structure and no spin, and a hybrid's energy for a metal is a doubtful zero. Edges and peaks count from the Fermi level, and the near atoms' places from the defect, with z rising through the oxide from interface 1 to 2. The barrier runs from the Fermi level to the oxide's conduction edge. The bands' shift fades towards a far electrode because the two are shorted. The barrier's shift follows that of the bands back to the nearer interface, and a positive one raises the electrode's effective work function. A peak is one in the density of Kohn–Sham states on the oxide's atoms near the defect, between −5 and +2.8 eV, and isn't a charge transition level. An orbital of both spins that lay wholly on those atoms would count as two states.", "the_site_in_the_clean_stack_in_r²SCAN": [{"atom": "Hf131", "bonds_angstrom": ["O 1.95", "O 2.01", "O 2.12", "O 2.17", "O 2.19", "O 2.25"], "bader_charge": 2.72}], "formation_energy_eV": {"HSE06": 1.78, "LAK": 1.77, "r²SCAN": 1.98, "PBEsol": 2.18}, "electron_barrier_of_the_clean_interface_eV": {"HSE06": 1.96, "LAK": 1.81, "r²SCAN": 1.71, "PBEsol": 1.47}, "shift_of_that_barrier_eV": {"HSE06": 0.27, "LAK": 0.22, "r²SCAN": 0.21, "PBEsol": 0.18}, "agreement_of_the_functionals": {"formation_energy": "the same sign in all, with a spread of 0.41 eV, or 21% of its mean size", "shift_of_the_barrier": "the same sign in all, with a spread of 0.09 eV, or 41% of its mean size"}, "relaxed_structure": {"r²SCAN": {"bonds_angstrom": {"Mg297": {"O121": 1.96, "O139": 1.96, "O143": 2.08, "O147": 2.09, "O126": 2.17}}, "largest_move_of_a_host_atom_angstrom": {"within 5 Å": 0.28, "beyond": 0.08}, "near_atoms_angstrom": {"Mg297": [0.0, 0.0, 0.0], "O121": [1.36, -0.66, -1.24], "O139": [-0.26, -1.67, 1.01], "O143": [1.37, 1.06, 1.16], "O147": [-1.38, 0.91, 1.28], "O126": [-0.75, 1.67, -1.18], "O127": [-1.19, -2.09, -1.4], "Hf153": [0.03, 2.24, 2.32], "O151": [2.48, -1.56, 1.46], "Ti104": [1.26, -0.73, -2.94], "Hf134": [-2.5, 2.23, -0.06], "Hf135": [-1.78, -2.86, 0.3], "N98": [-0.87, -0.26, -3.34], "O122": [-3.26, 0.31, -1.14], "Ti115": [-0.57, 1.73, -3.01], "O152": [-2.83, -1.63, 1.46], "Hf133": [2.74, 2.31, 0.17]}}}, "electrons": {"HSE06": {"oxide_edges_nearest_the_defect_in_the_clean_stack_eV": {"valence": -3.72, "conduction": 1.96}, "those_edges_as_the_layer_of_defects_shifts_them_eV": {"valence": -3.54, "conduction": 2.15}, "peaks_that_it_adds_in_that_gap": "none found", "bader_electrons_gained_by_the_electrode": -0.74, "bader_charges": {"Mg297": 1.76, "O121": -1.19, "O139": -1.38, "O143": -1.44, "O147": -1.43, "O126": -1.34}, "their_changes_from_the_clean_stack": {"O121": 0.05, "O139": -0.03, "O143": -0.03, "O147": -0.02, "O126": 0.04}, "spin_on_the_near_atoms_muB": 0.0, "shift_of_the_oxide's_bands_eV_by_distance_from_that_interface": {"5 Å": 0.18, "8 Å": 0.17, "11 Å": 0.12, "15 Å": 0.08, "18 Å": 0.04}}, "LAK": {"oxide_edges_nearest_the_defect_in_the_clean_stack_eV": {"valence": -2.99, "conduction": 1.81}, "those_edges_as_the_layer_of_defects_shifts_them_eV": {"valence": -2.84, "conduction": 1.96}, "peaks_that_it_adds_in_that_gap": "none found", "bader_electrons_gained_by_the_electrode": -0.75, "bader_charges": {"Mg297": 1.77, "O121": -1.18, "O139": -1.39, "O143": -1.44, "O147": -1.43, "O126": -1.33}, "their_changes_from_the_clean_stack": {"O121": 0.05, "O139": -0.03, "O143": -0.03, "O147": -0.02, "O126": 0.04}, "spin_on_the_near_atoms_muB": 0.0, "shift_of_the_oxide's_bands_eV_by_distance_from_that_interface": {"5 Å": 0.15, "8 Å": 0.13, "11 Å": 0.09, "15 Å": 0.05, "18 Å": 0.01}}, "r²SCAN": {"oxide_edges_nearest_the_defect_in_the_clean_stack_eV": {"valence": -2.87, "conduction": 1.71}, "those_edges_as_the_layer_of_defects_shifts_them_eV": {"valence": -2.74, "conduction": 1.85}, "peaks_that_it_adds_in_that_gap": "none found", "bader_electrons_gained_by_the_electrode": -0.71, "bader_charges": {"Mg297": 1.77, "O121": -1.16, "O139": -1.36, "O143": -1.42, "O147": -1.41, "O126": -1.31}, "their_changes_from_the_clean_stack": {"O121": 0.04, "O139": -0.04, "O143": -0.03, "O147": -0.02, "O126": 0.04}, "spin_on_the_near_atoms_muB": 0.0, "shift_of_the_oxide's_bands_eV_by_distance_from_that_interface": {"5 Å": 0.14, "8 Å": 0.13, "11 Å": 0.08, "15 Å": 0.05, "18 Å": 0.01}}, "PBEsol": {"oxide_edges_nearest_the_defect_in_the_clean_stack_eV": {"valence": -2.5, "conduction": 1.47}, "those_edges_as_the_layer_of_defects_shifts_them_eV": {"valence": -2.39, "conduction": 1.58}, "peaks_that_it_adds_in_that_gap": "none found", "bader_electrons_gained_by_the_electrode": -0.66, "bader_charges": {"Mg297": 1.74, "O121": -1.11, "O139": -1.31, "O143": -1.37, "O147": -1.35, "O126": -1.26}, "their_changes_from_the_clean_stack": {"O121": 0.03, "O139": -0.04, "O143": -0.04, "O147": -0.03, "O126": 0.03}, "spin_on_the_near_atoms_muB": 0.0, "shift_of_the_oxide's_bands_eV_by_distance_from_that_interface": {"5 Å": 0.11, "8 Å": 0.1, "11 Å": 0.07, "15 Å": 0.04, "18 Å": 0.0}}}, "run_times": ["search of the defect's forms with the learned potential PET-MAD (296 atoms): 270 s on 16 vCPUs (AMD EPYC).", "relaxation with r²SCAN, 4 runs (296 atoms): 136 to 628 s each on 16 vCPUs (AMD EPYC, Intel Xeon).", "single point with r²SCAN, 4 runs (296 atoms): 256 to 1,482 s each on 32 vCPUs (AMD EPYC, AMD EPYC 9755, Intel Xeon).", "relaxations with a learned potential, and not DFT (296 atoms): 15 s on one shared H100.", "single point with HSE06, 2 runs (296 atoms): 221 to 241 s each on one H100.", "single point with LAK, 2 runs (296 atoms): 731 to 4,305 s each on 32 vCPUs (AMD EPYC, Intel Xeon).", "single point with PBEsol, 2 runs (296 atoms): 474 to 667 s each on 32 vCPUs (AMD EPYC, Intel Xeon)."]}